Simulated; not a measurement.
{"formula": "Y4SnBiSe2", "space_group": "P2/m", "property": "optical response and colour of a metal", "method": {"name": "r²SCAN+rVV10", "program": "dft", "known_error": "In our tests on 21 metals, its reflectance near 633 nm missed the measured one by 4 percentage points in the median, but by 19 to 28 in copper, TiN and AuAl₂, and in an earlier test by 38 in VN."}, "notes": ["The spectrum is that of independent particles, without local fields or spin–orbit coupling. The free electrons' damping isn't calculated, but taken as 0.1 eV. The transitions between bands are smeared by 0.1 eV, and their lifetimes, which would smooth peaks and dips, are left out.", "A reflectance is a flat surface's at normal incidence, and the colour is that of its mirror reflection in daylight. They and ε are means over polarisations. The film is free-standing and has that mean ε, and the sunlight is AM1.5G. The sphere is far smaller than the wavelength, and a value for a range is a mean over photon energy.", "The lowest plasmon is taken as the first energy at which ε₁ rises through zero with an ε₂ under 2, or under 5 if that zero is sharp. The strongest peak of energy loss can lie far higher. Over 8 eV ε₁ often grazes zero, so the plasmon can be many eV wide, and another zero could have counted. Its energy hasn't been tested against measurement."], "structure": {"cell": {"a": 7.339, "b": 4.253, "c": 7.4, "beta": 109.61}, "sites": [["Y", "2m", 0.2591, 0, 0.7598], ["Y", "2n", 0.2566, 0.5, 0.2469], ["Sn", "1a", 0, 0, 0], ["Bi", "1f", 0, 0.5, 0.5], ["Se", "1e", 0.5, 0.5, 0], ["Se", "1g", 0.5, 0, 0.5]], "relaxed_in": "r²SCAN+rVV10", "starting_structure": "a calculated one from the Alexandria database"}, "values": {"unscreened_plasma_energy_of_free_electrons_eV": 3.53, "polarisation_of_plasmon_and_onset": "none, as they are those of the mean ε", "lowest_plasmon_eV": 15.29, "interband_onset_eV": null, "reflectance_percent": {"450 nm": 38, "550 nm": 37, "633 nm": 35, "650 nm": 34}, "permittivity_at_633_nm": {"ε1": 7.0, "ε2": 9.5}, "interband_ε2": {"0.5 eV": 2.6, "0.75 eV": 5.6, "1 eV": 7.1, "1.25 eV": 8.2, "1.5 eV": 8.5, "2 eV": 9.4, "3 eV": 9.4, "5 eV": 8.6}, "colour_CIELAB": {"L*": 67, "a*": -1, "b*": -2, "C*": 2}, "sunlight_absorbed_by_an_opaque_piece_percent": 61, "daylight_through_a_10_nm_film_percent": 39, "width_of_hyperbolic_range_eV": 0.0, "absorption_of_a_small_sphere_in_water_um2_per_um3": {"400 to 700 nm": 15, "700 to 1350 nm": 7.9}, "mean_interband_ε2_from_800_to_2500_nm": 6.7}, "ground_state": {"method": "r²SCAN+rVV10", "program": "dft", "energy_above_hull_meV_per_atom": 36, "magnetic_order": "none"}, "notes_on_the_results": {"notes": ["The mean ε₁ first rises through zero at 0.89 eV, but with an ε₂ of 8.5 that is too damped to count as a plasmon. The lowest zero that is sharp, or has little loss, is the plasmon at 15.29 eV.", "Up to 8 eV, the mean ε₂ of the transitions between bands has local peaks of 11 at 2.6 eV and 8.9 at 4.8 eV. It is already over 1 at 0.3 eV, the lowest energy that is looked at, so no onset is given. A clear window, in which it stays under 1 just above the plasmon, is looked for only where the plasmon lies under 5 eV.", "At 633 nm, by axis, ε is 6.4 + 8.5i along b, 6.6 + 6.7i along c and 8.1 + 13i perpendicular to the bc plane. Depending on the polarisation, the reflectance runs from 29 to 41%, a contrast of 12 points.", "Between 0.5 and 5 eV, a small sphere of it in water absorbs with its most prominent peak at 0.82 eV, where its cross-section for each volume is 11 μm² per μm³ and ε is −3.0 + 4.6i for the polarisation that absorbs most. By 5 eV that cross-section has risen further, to 49. The sphere's plasmon needs ε₁ near −3.5 and a small ε₂.", "From 5.79 eV to 6.66 eV, ε₁ is negative for one polarisation and positive for another, and that is the widest of several such stretches. But to count as hyperbolic it has to be larger in size than ε₂ in both, and no such range is 0.05 eV wide. Within that stretch it comes nearest at 6.29 eV, where ε is −1.1 + 7.1i along b and 1.1 + 7.2i perpendicular to the bc plane."]}, "run_times": {"this_property": ["r²SCAN+rVV10 single point with independent-particle optics (8 atoms, 250 k-points, 134 bands, k·p interpolation between the k-points): 39 s on 16 vCPUs (Intel Xeon)."]}}